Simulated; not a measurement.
{"formula": "Ga3AlP4", "space_group": "P-43m", "property": "point defect", "of": {"defect": "interstitial H"}, "method": {"name": "DD-RSH-CAM supercell at one k-point, with the atoms relaxed from where r²SCAN left them after a search in PBEsol, and corrected for its size, with r²SCAN's changes of energy in a larger supercell of 96 atoms", "program": "VASP 6.6.1, with our DFT code for the band gap and the permittivities, and pydefect 0.10.1 for the correction", "known_error": "Hydrogen's levels were 0.13 eV from measured ones on average in eight semiconductors; those tests had no larger supercell and no relaxation in the hybrid."}, "notes": ["VASP then relaxed the perfect cell and three of the defect's structures in DD-RSH-CAM, on the same lattice. The perfect cell's atoms moved by up to 0.01 Å, which gained 0.01 eV, and the defect's structures were given the same moves beforehand. The valence-band top is the perfect cell's highest level, moved by r²SCAN's step from its k-point to the true top, and the gap of 2.4 eV is DD-RSH-CAM's by our DFT code. DD-RSH-CAM's share of exact exchange falls from 100% at short range to 11% at long range, which is the inverse of the crystal's electronic permittivity, and is half way between at 0.4 Å.", "Only its likeliest places were calculated, so a lower one may have been missed. Only the nearest neighbours are listed, so longer bonds may be left out.", "The remaining notes are on the crystal's structure and ground state.", "The gap in r²SCAN is typically 20 to 30% too narrow, by our tests."], "values": {"host_band_gap_eV": 2.38, "stable_charges": [1, -1], "transition_levels": [{"charges": "+1/-1", "above_valence_band_eV": 1.39, "below_conduction_band_eV": 0.99}]}, "structure": {"cell": {"a": 5.46}, "sites": [["Ga", "3c", 0, 0.5, 0.5], ["Al", "1a", 0, 0, 0], ["P", "4e", 0.25, 0.25, 0.25]], "relaxed_in": "r²SCAN", "starting_structure": "an ordered model of a disordered alloy, made by putting other elements into a structure from the Materials Project or the Crystallography Open Database and relaxing it with the learned potential PET-OMat"}, "ground_state": {"method": "r²SCAN", "program": "our DFT code", "energy_above_hull_meV_per_atom": 3, "magnetic_order": "none"}, "notes_on_the_results": {"notes": ["Charges from +1 to −1 were calculated, in a supercell of 48 atoms whose images lie 9.5 Å apart. There, at one mean-value k-point, away from Γ, VASP relaxed 14 defect structures with PBEsol, and then, with r²SCAN, the best at each charge that the defect held. A relaxation stops, often at its first step in the second functional, once it is predicted to gain under 4 meV more in the first or 8 meV in the second, and that gain is counted. One that runs out of steps may have up to 50 meV left. The size correction (after Kumagai and Oba) uses a static permittivity of 10.9.", "With r²SCAN, VASP also relaxed the states that are stable or nearly so in a larger supercell, of 96 atoms whose images lie 13.4 Å apart, and corrected them likewise. That changed their energies by −0.05 eV at +1, −0.01 eV at 0 and −0.01 eV at −1. DD-RSH-CAM wasn't run in that cell, and its energies at those charges are given the same changes.", "As the Fermi level rises through the gap, the defect's charge goes from +1 to −1. (+1/−1) lies 1.39 eV above the valence-band top and 0.99 eV below the conduction-band bottom. It takes more than one electron at once (negative U), and there the charge 0 lies 0.55 eV higher.", "Counting from the valence-band top, the study from r²SCAN's energies, in HSE06's gap of 2.3 eV, has (+1/−1) at 1.30 eV. That puts (+1/−1) 0.99 eV below HSE06's conduction-band bottom.", "At a charge of +1, it has 1 P at 1.44 Å. At a charge of −1, it has 1 Al at 1.76 Å.", "The defect's own relaxation in DD-RSH-CAM gained 0.01 eV at +1, 0.01 eV at 0 and 0.01 eV at −1.", "From H₂ gas at 1000 K and 1 bar, whatever else that would form, H⁺ costs 0.96 eV with the Fermi level at the valence-band top."]}, "run_times": {"this_property": ["Our DFT code, r²SCAN DFPT permittivity and Born charges with their ground state (8 atoms, 5×5×5 k-mesh, 5×5×5 k-mesh for the density and further k-points of its own for the field's response): 25 s on 4 vCPUs (AMD EPYC).", "Our DFT code, RPA@r²SCAN dielectric matrix at one q-point with its ground state (8 atoms, 4 k-points, 679 empty bands, 150 eV screening cutoff): 6 s on 16 vCPUs (AMD EPYC).", "Our DFT code, DD-RSH-CAM single point (8 atoms, 54 k-points): 14 s on 16 vCPUs (AMD EPYC).", "Our DFT code, DD-RSH-CAM's screened stand-in single point with band energies (8 atoms, 54 k-points, bands at 2 k-points): 16 s on 16 vCPUs (AMD EPYC).", "Our DFT code, r²SCAN single point (8 atoms, 54 k-points): 4 s on 4 vCPUs (AMD EPYC).", "Our DFT code, HSE06 single point with band energies (8 atoms, 54 k-points, bands at 2 k-points): 17 s on 16 vCPUs (AMD EPYC).", "Our DFT code, r²SCAN single point with band energies (8 atoms, 108 k-points, bands at 4 k-points): 5 s on 4 vCPUs (AMD EPYC).", "Our DFT code, r²SCAN DFPT Γ-point phonons, permittivity and Born charges with their ground state (8 atoms, 5×5×5 k-mesh, 5×5×5 k-mesh for the density and further k-points of its own for the field's response): 19 s on 16 vCPUs (AMD EPYC).", "pydefect, finite-size charge corrections, 18 runs: 2 to 3 s each on 4 vCPUs, summing to 44 s.", "Its runs, timed or not, include those on the perfect crystal, and the semilocal search for the defect's structures."]}}